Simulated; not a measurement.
{"material": "amorphous SiO₂/largely crystalline HfO₂ with an oxide layer of 50% Po and 50% Ta", "family": "dipole layers between amorphous silica and largely crystalline hafnia", "design": {"dopant": "Po", "codopant": "Ta", "share": 50}, "added_cations_1e14_per_cm2": {"Po": 3.63, "Ta": 3.63}, "method": "Learned potentials made this structure. NEP89 quenched the two films, and PET-MAD relaxed them, and then, with every mass set to 25 u, melted the middle of the stack at 5000 K, held it at 3200 K for 4.5 ps, cooled it to 1400 K in 9 ps and then to 100 K, and relaxed it. r²SCAN at 500 eV (PAW, Γ point, dipole correction) then relaxed it for up to 12 steps, towards 0.12 eV/Å. Atoms tagged 0 stayed where the potentials put them, and those tagged 2 moved as one body. The undoped stacks' and crystalline oxides' values were calculated beforehand in the DFT code, with the same PAW files. A threshold shift is the vacuum step of a blank, which is the same stack with a layer of HfO₂, less this stack's.", "check_against_measurements": "This method missed its check: for six elements, differences between mean shifts were 0.32 V off, where 0.25 was allowed and predicting no change gives 0.44. That supports a large change's direction, and not its size. The other quantities are unchecked. No measured shift was compared for Po.", "limits": "There is no silicon channel, gate metal or fixed charge, and the layer was put at the interface by hand. The potentials have no explicit long-range electrostatics. PET-MAD's energies favour large dipoles more than r²SCAN's do, so it probably exaggerates differences between layers. The slab's free faces can set its gap. The melt's height is fixed by an assumed volume for each oxide, which the added thickness mostly repeats.", "note": "This is one small glass. Its step scatters from glass to glass by 0.6 to 1.2 V, depending on the layer, so only the mean of many is a prediction. A state's shares are as the DFT code divides it among the atoms, and another division would give other shares.", "zero_of_the_shifts": "The blank only adds HfO₂ to HfO₂, which should shift nothing, yet its vacuum step lies 0.26 ± 0.05 V from that of the stack with no layer, for an unknown cause. So the zero of these shifts is unsure by about that much, and those from the blank were mostly more negative than the measured ones.", "threshold_shift_of_all_cells_V": {"mean": -0.796, "standard_error": 0.076, "cells": 125, "mean_from_the_stack_with_no_layer": -0.512}, "r2SCAN": {"vacuum_step_hafnia_less_silica_eV": -2.15, "slab_gap_eV": 2.906, "highest_filled_state_shares": {"O": 0.96, "Si": 0.03, "Hf": 0.0, "Po": 0.01, "Ta": 0.0}, "lowest_empty_state_shares": {"O": 0.47, "Si": 0.0, "Hf": 0.13, "Po": 0.4, "Ta": 0.0}, "threshold_shift_V": 0.151, "largest_force_left_eV_per_angstrom": 0.842, "dopants": {"Po": {"effective_coordination_number": 4.05, "oxygen_bond_angstrom": 2.12, "share_of_its_oxygens_on_Si": 0.19, "share_of_its_oxygens_on_Hf": 0.75}, "Ta": {"effective_coordination_number": 4.77, "oxygen_bond_angstrom": 1.932, "share_of_its_oxygens_on_Si": 0.18, "share_of_its_oxygens_on_Hf": 0.71}}, "Si_O_Si_bridges": 44, "oxygens_on_one_Si": 8, "O_O_bonds": 0}, "HSE06_on_that_structure": {"vacuum_step_hafnia_less_silica_eV": -2.284, "slab_gap_eV": 3.915}, "structure_from_the_learned_potentials": {"cell_angstrom": [10.5, 10.5, 30.0], "elements": "O O O O Si O O Si O O O Si O O Si O O Si O O O O O O O O O O Si O Si O Si O O Si O Si O O O O Si O Si O O Si O O Si Si Si O O Si O O O O O Si Si O Si Si O Si Si Si O O O O O O O O O O O Hf Hf O Hf Hf O O O O O O O O O O O O O Hf O Hf O Hf O O O Hf O O O O Hf O O O O O Hf O Hf O Hf Hf Hf Hf Hf Hf Hf Hf O O O Hf Hf O O Hf O O O Hf O Hf O O Po Po O O Ta O Po O O O O O O O Ta O O O O O Po O Ta Ta", "tags": "10111101010011110011001101001001100010001001010101010111000000010100100111211111222121211122212122222212121112221111221211211111212212222222111211111111111111111111111111", "positions_angstrom": [[1.308, 1.619, 10.32], [8.316, 8.392, 5.598], [4.751, 6.416, 12.314], [4.264, 8.724, 18.783], [1.668, 1.888, 11.899], [3.617, 2.95, 15.75], [6.318, 6.711, 5.419], [10.008, 6.342, 14.918], [1.421, 1.264, 5.673], [5.056, 1.401, 10.4], [6.534, 1.057, 6.098], [5.37, 5.598, 6.111], [3.624, 9.705, 10.316], [5.121, 4.958, 17.6], [7.529, 9.121, 11.307], [0.514, 3.031, 12.246], [9.181, 1.003, 5.739], [1.27, 0.757, 8.97], [7.812, 10.309, 12.349], [5.982, 1.693, 12.798], [0.269, 9.429, 5.874], [5.67, 9.144, 5.906], [7.878, 7.658, 11.972], [3.11, 7.51, 9.021], [2.613, 5.385, 7.714], [6.796, 5.606, 10.876], [7.86, 4.992, 8.275], [8.038, 2.604, 7.456], [5.245, 5.336, 11.21], [3.978, 0.631, 5.874], [2.709, 4.539, 6.33], [9.168, 6.285, 10.085], [2.412, 8.632, 10.014], [3.137, 3.019, 6.627], [5.168, 0.045, 8.171], [8.206, 8.943, 8.498], [1.291, 9.653, 9.399], [0.126, 0.5, 6.256], [1.202, 4.577, 5.737], [2.591, 0.856, 8.043], [8.5, 5.884, 15.207], [9.595, 8.329, 7.919], [6.825, 8.054, 6.18], [6.106, 9.425, 10.552], [2.78, 1.459, 6.542], [1.634, 0.591, 12.925], [8.992, 4.563, 5.936], [8.211, 6.185, 11.395], [10.44, 6.802, 5.945], [6.418, 8.008, 14.033], [10.389, 5.257, 6.418], [7.58, 1.334, 12.876], [3.793, 6.082, 8.554], [8.427, 2.38, 11.969], [9.562, 3.694, 10.081], [4.843, 2.267, 11.762], [3.939, 5.173, 5.442], [8.042, 10.459, 7.932], [7.034, 8.044, 7.809], [0.086, 0.824, 7.869], [4.993, 6.322, 7.511], [9.786, 8.22, 6.304], [7.77, 4.099, 6.925], [8.526, 9.115, 10.045], [9.235, 4.966, 9.144], [4.993, 10.378, 9.806], [6.305, 4.276, 6.267], [5.329, 0.082, 6.548], [9.525, 3.522, 11.706], [7.97, 1.132, 6.82], [10.423, 5.112, 8.053], [1.783, 7.903, 11.31], [5.63, 5.467, 15.137], [10.441, 7.467, 13.692], [5.568, 7.112, 24.527], [4.174, 0.474, 14.169], [1.161, 3.909, 19.995], [6.835, 10.152, 19.848], [2.261, 5.248, 16.824], [0.83, 9.887, 15.231], [8.331, 1.86, 22.765], [1.611, 8.857, 24.153], [4.197, 0.108, 23.054], [10.074, 5.862, 18.52], [9.445, 3.61, 23.054], [5.29, 8.679, 20.423], [5.609, 5.355, 22.571], [4.162, 7.009, 20.981], [4.075, 4.132, 20.747], [6.463, 7.089, 19.908], [8.01, 7.106, 24.579], [2.759, 0.108, 24.578], [3.082, 5.359, 22.766], [3.28, 5.722, 14.481], [0.318, 7.11, 24.525], [9.438, 8.75, 18.657], [5.568, 3.608, 24.529], [0.361, 8.856, 22.568], [2.759, 3.608, 24.581], [1.61, 5.358, 24.153], [8.01, 0.107, 24.577], [6.863, 8.857, 24.154], [3.073, 10.489, 16.248], [1.611, 1.856, 24.153], [9.406, 0.354, 17.138], [0.359, 5.359, 22.567], [9.521, 10.3, 20.937], [4.801, 1.269, 15.977], [3.134, 5.846, 19.023], [3.082, 1.859, 22.765], [8.333, 8.857, 22.764], [8.33, 5.359, 22.763], [7.948, 1.751, 16.271], [6.498, 0.054, 16.136], [8.999, 3.705, 20.945], [1.345, 7.048, 20.109], [8.01, 3.61, 24.581], [5.609, 1.85, 22.571], [8.31, 6.889, 19.08], [0.358, 1.849, 22.569], [1.392, 6.617, 17.967], [8.643, 3.573, 16.587], [6.862, 1.856, 24.155], [2.95, 10.073, 18.235], [0.23, 8.676, 20.51], [2.24, 5.368, 20.774], [5.018, 5.533, 19.596], [7.208, 4.997, 16.528], [4.196, 3.609, 23.057], [6.728, 8.562, 15.911], [2.759, 7.108, 24.579], [5.61, 8.856, 22.571], [10.307, 1.637, 19.352], [9.447, 0.109, 23.052], [6.862, 5.358, 24.155], [3.082, 8.858, 22.764], [0.319, 3.61, 24.523], [4.197, 7.11, 23.054], [5.569, 0.109, 24.527], [0.318, 0.108, 24.525], [2.993, 8.271, 13.828], [8.804, 0.244, 19.139], [4.403, 0.095, 20.826], [9.447, 7.109, 23.052], [4.757, 7.916, 15.91], [7.308, 7.111, 17.259], [1.601, 1.716, 20.316], [1.628, 6.514, 12.998], [8.171, 1.461, 14.359], [3.225, 2.342, 12.059], [4.816, 7.044, 14.217], [9.001, 5.001, 12.273], [9.485, 3.773, 19.069], [0.57, 5.224, 14.425], [5.214, 3.824, 11.725], [0.122, 7.133, 16.279], [6.215, 2.777, 16.15], [9.256, 7.282, 20.872], [7.563, 4.958, 18.718], [8.732, 8.8, 15.575], [3.86, 4.725, 16.06], [4.321, 5.33, 9.87], [1.65, 10.034, 19.937], [4.829, 0.849, 18.053], [7.614, 1.781, 18.561], [2.51, 1.581, 18.56], [5.734, 1.441, 19.776], [1.483, 8.652, 17.68], [10.243, 9.169, 16.523], [2.555, 10.095, 14.302]]}, "structure_after_r2SCAN": {"cell_angstrom": [10.5, 10.5, 30.0], "elements": "O O O O Si O O Si O O O Si O O Si O O Si O O O O O O O O O O Si O Si O Si O O Si O Si O O O O Si O Si O O Si O O Si Si Si O O Si O O O O O Si Si O Si Si O Si Si Si O O O O O O O O O O O Hf Hf O Hf Hf O O O O O O O O O O O O O Hf O Hf O Hf O O O Hf O O O O Hf O O O O O Hf O Hf O Hf Hf Hf Hf Hf Hf Hf Hf O O O Hf Hf O O Hf O O O Hf O Hf O O Po Po O O Ta O Po O O O O O O O Ta O O O O O Po O Ta Ta", "tags": "10111101010011110011001101001001100010001001010101010111000000010100100111211111222121211122212122222212121112221111221211211111212212222222111211111111111111111111111111", "positions_angstrom": [[1.195, 1.77, 10.211], [8.316, 8.392, 5.598], [4.69, 6.496, 12.197], [3.551, 9.097, 18.629], [1.539, 2.086, 11.764], [2.987, 3.495, 15.764], [6.318, 6.711, 5.419], [9.522, 6.59, 14.798], [1.421, 1.264, 5.673], [4.854, 1.47, 10.291], [6.534, 1.057, 6.098], [5.37, 5.598, 6.111], [3.625, 9.647, 10.366], [4.489, 5.411, 17.408], [7.475, 9.175, 11.318], [0.437, 3.268, 12.178], [9.181, 1.003, 5.739], [1.27, 0.757, 8.97], [7.836, 10.36, 12.349], [5.823, 1.597, 12.65], [0.269, 9.429, 5.874], [5.67, 9.144, 5.906], [7.718, 7.682, 11.983], [3.103, 7.508, 9.026], [2.613, 5.385, 7.714], [6.734, 5.626, 10.781], [7.86, 4.992, 8.275], [8.038, 2.604, 7.456], [5.199, 5.344, 11.178], [3.978, 0.631, 5.874], [2.709, 4.539, 6.33], [9.157, 6.297, 10.098], [2.399, 8.583, 10.073], [3.137, 3.019, 6.627], [5.168, 0.045, 8.171], [8.206, 8.943, 8.498], [1.295, 9.683, 9.518], [0.126, 0.5, 6.256], [1.202, 4.577, 5.737], [2.591, 0.856, 8.043], [7.967, 6.219, 14.968], [9.595, 8.329, 7.919], [6.825, 8.054, 6.18], [6.089, 9.574, 10.574], [2.78, 1.459, 6.542], [1.32, 0.825, 12.758], [8.992, 4.563, 5.936], [8.098, 6.247, 11.338], [10.44, 6.802, 5.945], [5.82, 8.674, 13.745], [10.389, 5.257, 6.418], [7.425, 1.353, 12.836], [3.793, 6.082, 8.554], [8.322, 2.43, 12.006], [9.446, 3.681, 10.074], [4.715, 2.311, 11.672], [3.939, 5.173, 5.442], [8.042, 10.459, 7.932], [7.034, 8.044, 7.809], [0.086, 0.824, 7.869], [4.993, 6.322, 7.511], [9.786, 8.22, 6.304], [7.77, 4.099, 6.925], [8.477, 9.074, 10.062], [9.235, 4.966, 9.144], [4.925, 10.413, 9.789], [6.305, 4.276, 6.267], [5.329, 0.082, 6.548], [9.38, 3.576, 11.688], [7.97, 1.132, 6.82], [10.423, 5.112, 8.053], [1.807, 7.711, 11.325], [5.038, 5.77, 14.846], [10.128, 7.554, 13.506], [4.805, 7.471, 24.362], [3.633, 1.126, 14.152], [0.446, 4.248, 19.908], [6.147, 10.518, 19.737], [1.821, 6.074, 16.496], [0.293, 10.21, 14.995], [7.567, 2.219, 22.6], [0.847, 9.216, 23.989], [3.434, 0.467, 22.889], [9.45, 6.235, 18.363], [8.681, 3.969, 22.889], [4.603, 9.026, 20.248], [4.845, 5.714, 22.406], [3.455, 7.37, 20.802], [3.363, 4.483, 20.595], [5.745, 7.459, 19.646], [7.246, 7.465, 24.415], [1.995, 0.467, 24.413], [2.318, 5.718, 22.601], [2.658, 6.193, 14.018], [-0.446, 7.469, 24.361], [8.742, 9.101, 18.521], [4.805, 3.967, 24.364], [-0.403, 9.215, 22.404], [1.995, 3.967, 24.416], [0.846, 5.717, 23.988], [7.246, 0.466, 24.413], [6.099, 9.216, 23.99], [2.515, 10.842, 16.183], [0.847, 2.215, 23.989], [8.794, 0.682, 16.98], [-0.405, 5.718, 22.402], [8.8, 10.69, 20.777], [4.169, 1.791, 15.955], [2.387, 6.127, 18.861], [2.318, 2.218, 22.6], [7.569, 9.216, 22.6], [7.566, 5.718, 22.599], [7.35, 2.12, 16.17], [5.858, 0.454, 16.098], [8.254, 4.031, 20.773], [0.674, 7.451, 19.977], [7.246, 3.968, 24.416], [4.845, 2.209, 22.407], [7.647, 7.246, 18.883], [-0.405, 2.208, 22.405], [0.753, 7.078, 17.822], [8.044, 3.956, 16.448], [6.098, 2.215, 23.991], [2.271, 10.51, 18.166], [-0.498, 9.036, 20.353], [1.5, 5.72, 20.625], [4.28, 5.901, 19.424], [6.618, 5.404, 16.285], [3.432, 3.968, 22.893], [6.13, 8.996, 15.712], [1.995, 7.466, 24.414], [4.846, 9.215, 22.406], [9.598, 2.0, 19.142], [8.684, 0.468, 22.887], [6.098, 5.717, 23.991], [2.318, 9.217, 22.599], [-0.445, 3.969, 24.358], [3.433, 7.469, 22.89], [4.805, 0.468, 24.362], [-0.446, 0.467, 24.361], [2.916, 8.89, 13.629], [8.11, 0.594, 18.969], [3.675, 0.474, 20.651], [8.683, 7.468, 22.887], [4.347, 8.033, 15.696], [6.775, 7.484, 17.016], [0.817, 2.076, 20.195], [0.992, 6.21, 12.787], [7.836, 1.593, 14.362], [3.091, 2.512, 11.931], [4.348, 7.524, 13.818], [8.884, 5.066, 12.249], [8.778, 4.142, 18.902], [0.017, 5.337, 14.484], [5.204, 3.838, 11.723], [-0.506, 7.508, 16.119], [5.649, 3.187, 15.95], [8.533, 7.628, 20.714], [6.933, 5.324, 18.504], [8.139, 9.161, 15.325], [3.336, 5.291, 15.82], [4.268, 5.28, 9.857], [0.934, 10.399, 19.836], [4.16, 1.301, 18.01], [6.972, 2.18, 18.434], [1.82, 2.0, 18.497], [5.072, 1.796, 19.73], [0.783, 9.098, 17.547], [9.656, 9.557, 16.261], [2.153, 10.46, 14.256]]}, "run_times": ["melt and quench of 2 cells with the learned potential PET-MAD, 64 runs (170 atoms): 2,126 to 9,686 s each on 4 vCPUs (AMD EPYC, Intel Xeon).", "r²SCAN relaxation, 126 runs (170 atoms): 477 to 2,727 s each on 16 vCPUs (AMD EPYC, Intel Xeon).", "HSE06 single point, 4 runs (170 atoms): 732 to 1,342 s each on 16 vCPUs (AMD EPYC, Intel Xeon)."]}